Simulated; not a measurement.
{"formula": "Ca2FeCoB2", "space_group": "P-4m2", "property": "magnetocrystalline anisotropy and orbital moments", "method": {"name": "r²SCAN with spin–orbit coupling, in the projected form, by second variation, summed by tetrahedra", "program": "dft", "known_error": "On 20 ferromagnetic metals in our tests, given their measured structures and orders, it had the measured easy direction for 16 and the anisotropy constant within a factor of two for 10, but another order can reverse its sign. r²SCAN has no unique form for spins that can tilt. On 60 random magnets with small cells, in the DFT code but with smearing, older PAW data and coarser k-meshes, the spin–orbit part in its multicollinear form, which we trust less, differed from the projected form's by a median of 21%, and had the other sign for 6. In the projected form, second variation came within 10% of self-consistent runs for 56 of the 58 of those that had both."}, "notes": ["The anisotropy is for 0 K, and includes the dipolar energy. We haven't tested the orbital moments against measurements.", "The remaining notes are on the crystal's structure and ground state.", "r²SCAN puts the magnetic metals Cr, Fe and Co too low in energy beside many of their compounds, so one that has been made can seem unstable, most of all where that element is among its competing phases.", "r²SCAN+rVV10 can give a metal moments that are too large, or that the real one lacks, and can choose the wrong order."], "caution": "The crystal's structure or ground state is in some doubt; see the notes after the results.", "structure": {"cell": {"a": 3.606, "c": 8.026}, "sites": [["Ca", "2g", 0, 0.5, 0.2889], ["Fe", "1a", 0, 0, 0], ["Co", "1b", 0.5, 0.5, 0], ["B", "2g", 0, 0.5, 0.901]], "relaxed_in": "r²SCAN+rVV10", "starting_structure": "a calculated one, made by putting other elements into a structure from the Materials Project or the Crystallography Open Database and relaxing it with the learned potential PET-OMat"}, "values": {"anisotropy_constant_MJ_per_m3": -0.33, "anisotropy_energy_meV_per_magnetic_atom": -0.21, "easy_plane_at_right_angles_to": "c", "direction_is_clear_of_the_k_point_error": true, "orbital_moments_μB": {"spins along c": {"Fe": 0.017}, "spins along a": {"Fe": 0.05}}}, "ground_state": {"method": "r²SCAN+rVV10", "program": "dft", "energy_above_hull_meV_per_atom": 67, "magnetic_order": "antiferromagnetic", "kind_of_order_is_decided_in_this_method": false}, "notes_on_the_results": {"notes": ["In the calculated order, spins are parallel out to 7.21 Å, and opposed in all of the Fe–Fe pairs at 8.03 Å and in none at 8.06 Å. The real crystal's pattern can be another.", "Spin–orbit coupling is added to the collinear state by second variation. In r²SCAN the spin moments within atomic spheres are Fe ±1.01, Co ±0.21, B ±0.04 μB.", "The spins lie in the plane at right angles to c. Along c they cost 0.215 meV per magnetic atom more, so K = −0.330 MJ/m³, to within about 0.084 from the k-points and how they are summed.", "In meV per magnetic atom, the energy along a less that along c is made of −0.103 from spin–orbit coupling in second variation with smearing, −0.110 from removing the smearing and −0.002 from the dipolar fields between the atoms (without a sample's shape). Half the change in each element's spin–orbit energy is Ca +0.000, Fe −0.115, Co +0.015, B +0.000. That splits what two elements cause together equally between them, and would add up to the first part if second order were exact. The shares leave out what removing the smearing adds, so they are at best a rough guide to which element causes the anisotropy.", "Orbital moments are means over a site's atoms, projected on orthogonalised (Löwdin) atomic orbitals, in second variation, and positive where parallel to the atom's spin.", "The dipolar part is summed over the spin density of the run without spin–orbit coupling. It leaves out each atom's field on itself, taking an atom to be all the points that lie nearest to it.", "In its projected form, r²SCAN sees the spin density only along the direction that is being tested, so a tilt of the spins away from that direction has no exchange field.", "The finest k-mesh has 5,400 points. The directions' energies are summed on it by tetrahedra, which have no smearing but converge more slowly with the k-mesh. The density, the spin and orbital moments and the elements' shares have a Gaussian smearing of 0.1 eV. The PAW data and the cutoff, of 561 eV, are the defaults of the DFT code.", "The remaining notes are on the crystal's structure and ground state.", "The magnetic order is undecided, since the lowest states are too close to rank with confidence."]}, "run_times": {"this_property": ["r²SCAN single point (12 atoms, 200 k-points, spin-polarised): 45 s on 4 vCPUs (Intel Xeon).", "NumPy and SciPy, dipolar sum over the spin density: 6 s on 4 vCPUs (Intel Xeon).", "r²SCAN single point with force-theorem magnetic anisotropy, continued from the converged state, 2 runs (12 atoms, 200 k-points, spin-polarised): 6.2 min (1,600-point k-mesh for the non-self-consistent bands) and 15 min (5,400-point k-mesh for the non-self-consistent bands) on 4 vCPUs (Intel Xeon).", "Together these used 87 vCPU-minutes."]}}